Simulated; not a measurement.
{"material": "amorphous La₆₁Hf₂₀Al₁₉ oxide", "family": "amorphous high-κ oxides", "design": {"base": "La", "second": "Hf", "second_percent": 20, "third": "Al", "third_percent": 19, "fourth": null, "fourth_percent": 0, "nitrogen": 0}, "nominal_atomic_percent": {"Al": 7.31, "Hf": 7.69, "La": 23.46, "O": 61.54}, "method": "One cell of this glass, which learned potentials quenched from the melt and DFT then relaxed. One cell's values scatter about the glass's. Springs kept the hot anions from pairing. So fast a quench leaves more disorder than a real glass has, and the composition may really crystallise or unmix. VASP then calculated the cells in r²SCAN+rVV10 at one k-point, without spin. A cell counts as relaxed if no force is over 0.15 eV/Å. A learned potential proposes how the ions follow a strain or a field, and directions in which it slides are pinned. That can leave one cell's modulus a fifth too high. The moduli are Voigt's averages, an upper bound. Neighbours are counted within 1.32 times the cation's usual distance to its three nearest anions, and their means are over the cations. The mean bond length averages each kind of bond's median. The formation energy is from the elements' crystals and molecules, whose runs had their own cutoff and k-meshes, with no correction. The electrons' responses are plain r²SCAN's. The spectrum is of independent electrons on a finer mesh, with the empty bands raised by HSE06's shift. Tauc's line is fitted where α is 30,000 to 200,000 per cm, and no gap is given where it ends well below the cells' lowest transitions. The index is at 633 nm, from ε∞ in a finite field, with that spectrum's dispersion.", "check_against_measurements": {"summary": "Against measurements on dense films and bulk glasses of oxides and oxynitrides, this method's mean error, and its root-mean-square error in a change, were: density 1% low and 5% (45 cases); Young's modulus 18% low and 21% (29 cases); index 1% high and 3% (34 cases); dielectric constant κ 3% low and 37% (76 cases); Tauc gap 13% low and 23% (31 cases, and 1 with no value). Over amorphous materials of all sorts, they were 1% high and 2% for 50 bond lengths, and 1% high and 13% for 53 coordination numbers. No formation energy or thermal conductivity was compared.", "properties": {"density": {"bar": "met", "least_change_taken_as_resolved": "12%"}, "Young's modulus": {"bar": "missed, with an error in a change of 21% (23% among films), against a bar of 11% and 64% for predicting no change", "least_change_taken_as_resolved": "26%"}, "refractive index": {"bar": "missed, with an error in a change of 4.1% among films, against a bar of 3.5% and 19% for predicting no change", "least_change_taken_as_resolved": "7%"}, "dielectric constant κ": {"bar": "missed, with an error in a change of 37% (45% among films), against a bar of 15% and 90% for predicting no change", "least_change_taken_as_resolved": "57%"}, "Tauc gap": {"bar": "missed, with an error in a change of 23%, against a bar of 9% and 39% for predicting no change", "least_change_taken_as_resolved": "26%"}, "mean bond length": {"bar": "missed, with an error in a change of 2.7% among films, against a bar of 2% and 22% for predicting no change", "least_change_taken_as_resolved": "4%"}, "mean coordination number": {"bar": "missed, with an error in a change of 13% (15% among films), against a bar of 10% and 69% for predicting no change", "least_change_taken_as_resolved": "17%"}}}, "known_limit": "In the comparison with measurements, five of nine films with much La or Zr had a calculated κ of 1.6 to 1.8 times the measured one, though two of LaLuO₃ had a third too little. So a rise in κ that comes from adding either may not be real.", "atoms_in_the_cell": {"Al": 7, "Hf": 8, "La": 23, "O": 61}, "density_g_per_cm3": 6.45, "youngs_modulus_gpa": 99.587, "mean_coordination": 6.289, "mean_bond_length_angstrom": 2.324, "formation_energy_ev_per_atom": -3.673, "static_dielectric_constant": 21.905, "refractive_index": 2.007, "tauc_gap_ev": 5.432, "bulk_modulus_gpa": 97.71, "shear_modulus_gpa": 37.435, "electronic_dielectric_constant": 3.918, "hse06_gap_between_levels_at_gamma_ev": 5.141, "failures": [], "structure_from_the_learned_potential": {"cubic_cell_side_angstrom": 11.462, "positions_angstrom": {"Al": [[4.723, 2.204, 11.087], [3.333, 9.483, 2.881], [4.904, 7.046, 1.709], [3.716, 5.855, 8.141], [4.92, 2.902, 8.047], [5.527, 5.555, 10.515], [7.497, 1.135, 7.549]], "Hf": [[10.58, 6.424, 0.366], [10.401, 9.388, 4.917], [9.613, 4.91, 6.215], [7.993, 7.844, 6.395], [4.31, 3.875, 2.945], [9.248, 0.896, 4.474], [1.542, 11.269, 6.059], [7.956, 11.438, 10.767]], "La": [[2.471, 3.653, 5.978], [7.915, 3.677, 9.849], [1.553, 6.956, 2.727], [10.774, 2.356, 0.083], [2.364, 3.991, 10.979], [10.796, 1.875, 7.642], [11.46, 3.84, 3.486], [10.614, 9.331, 8.637], [4.893, 10.475, 0.313], [11.308, 5.463, 8.9], [2.274, 1.135, 2.083], [7.089, 1.889, 2.061], [11.05, 9.971, 1.514], [4.854, 0.324, 5.143], [4.836, 7.049, 4.995], [7.228, 9.646, 3.231], [1.536, 7.379, 6.352], [8.22, 6.052, 2.991], [6.399, 3.634, 5.477], [5.324, 9.502, 8.034], [2.315, 7.902, 10.555], [7.783, 7.877, 10.511], [2.482, 0.391, 9.181]], "O": [[3.627, 9.768, 9.875], [1.015, 7.867, 8.688], [3.924, 7.355, 7.229], [0.306, 0.536, 0.95], [1.437, 5.701, 4.672], [6.55, 10.073, 10.112], [9.307, 4.529, 4.295], [8.527, 1.818, 0.136], [5.23, 2.172, 3.724], [8.558, 0.883, 8.937], [3.947, 2.372, 9.408], [0.485, 8.007, 0.664], [6.53, 4.249, 2.913], [3.888, 5.992, 9.903], [4.489, 2.279, 6.447], [5.606, 3.824, 10.803], [1.993, 10.232, 2.065], [3.74, 8.357, 1.459], [9.559, 10.548, 3.494], [2.503, 3.181, 3.646], [2.063, 5.339, 7.746], [9.303, 9.382, 6.665], [10.932, 0.223, 5.45], [7.36, 10.788, 1.238], [1.584, 1.619, 6.943], [0.356, 11.284, 8.516], [9.595, 2.096, 2.997], [5.771, 6.84, 0.238], [4.773, 4.592, 7.638], [2.535, 0.18, 4.435], [7.057, 5.761, 9.701], [10.023, 7.227, 9.953], [6.657, 2.653, 7.99], [4.02, 2.926, 1.157], [7.295, 8.16, 8.207], [3.408, 0.8, 11.389], [4.514, 4.742, 4.849], [8.924, 7.312, 1.123], [0.633, 2.965, 9.635], [6.057, 1.116, 11.321], [7.321, 0.457, 4.036], [3.241, 10.774, 7.066], [8.554, 1.76, 6.216], [9.468, 10.139, 10.748], [10.362, 6.634, 6.76], [0.562, 9.442, 6.22], [0.095, 8.52, 3.594], [3.824, 5.741, 2.189], [11.26, 3.683, 6.009], [3.067, 8.317, 4.206], [6.092, 7.44, 2.962], [7.616, 5.819, 5.96], [8.808, 8.062, 4.414], [1.051, 5.803, 10.909], [10.956, 5.702, 2.241], [6.296, 11.419, 7.113], [4.824, 10.431, 2.964], [9.453, 4.024, 8.027], [6.344, 8.717, 5.664], [9.896, 4.653, 11.015], [1.053, 3.237, 1.275]]}}, "structure_relaxed_by_dft": {"cubic_cell_side_angstrom": 11.422, "positions_angstrom": {"Al": [[4.674, 2.116, 11.137], [3.205, 9.951, 3.478], [4.958, 6.909, 1.644], [3.823, 5.791, 8.21], [4.946, 2.855, 8.093], [5.591, 5.304, 10.586], [7.562, 1.106, 7.522]], "Hf": [[10.62, 6.421, 0.323], [10.375, 9.414, 4.776], [9.517, 4.949, 6.114], [8.026, 7.824, 6.327], [4.213, 3.865, 3.003], [9.266, 0.998, 4.39], [1.474, 11.178, 6.152], [7.746, 11.317, 10.75]], "La": [[2.479, 3.674, 6.046], [7.98, 3.634, 9.78], [1.695, 7.332, 2.563], [10.574, 2.278, 0.268], [2.237, 3.863, 10.855], [10.775, 1.914, 7.603], [0.15, 4.104, 3.464], [10.419, 9.258, 8.494], [4.55, 10.287, 0.492], [11.236, 5.526, 8.748], [2.086, 1.107, 2.063], [6.996, 1.981, 2.073], [10.44, 9.813, 1.292], [4.917, 0.389, 5.259], [4.834, 7.008, 4.898], [7.175, 9.685, 3.317], [1.678, 7.393, 6.33], [8.094, 6.069, 2.831], [6.354, 3.65, 5.515], [5.333, 9.438, 8.043], [2.309, 7.823, 10.377], [7.714, 7.736, 10.473], [2.428, 0.395, 9.174]], "O": [[3.485, 9.799, 9.832], [0.868, 7.8, 8.533], [3.997, 7.32, 7.338], [0.14, 0.367, 1.018], [1.526, 5.857, 4.608], [6.376, 9.894, 10.181], [9.354, 4.68, 4.161], [8.332, 1.785, 0.084], [5.127, 2.184, 3.754], [8.568, 0.852, 8.935], [3.942, 2.343, 9.435], [0.484, 8.115, 0.463], [6.468, 4.244, 2.978], [3.976, 5.818, 9.991], [4.43, 2.245, 6.522], [5.773, 3.569, 10.798], [2.502, 10.144, 1.915], [3.85, 7.983, 0.844], [9.457, 10.613, 3.462], [2.434, 3.125, 3.704], [2.137, 5.31, 7.852], [9.217, 9.49, 6.482], [10.973, 0.286, 5.325], [7.66, 10.602, 1.251], [1.599, 1.646, 6.878], [0.413, 11.147, 8.195], [9.56, 2.195, 2.885], [6.114, 6.27, 0.532], [4.823, 4.528, 7.632], [2.541, 11.323, 4.409], [6.955, 5.672, 9.563], [9.937, 7.136, 9.865], [6.669, 2.586, 7.954], [3.976, 3.026, 1.15], [7.493, 8.219, 8.185], [3.231, 0.876, 11.407], [4.457, 4.703, 4.923], [9.03, 7.447, 1.107], [0.52, 2.751, 9.65], [5.886, 0.899, 0.081], [7.303, 0.631, 4.054], [3.25, 10.717, 7.058], [8.609, 1.781, 6.202], [9.302, 10.016, 10.544], [10.098, 6.725, 6.707], [0.547, 9.348, 6.074], [0.075, 8.759, 3.298], [3.848, 5.832, 2.481], [11.269, 3.856, 6.03], [3.045, 8.424, 4.333], [6.059, 7.521, 2.912], [7.516, 5.805, 5.842], [8.805, 8.046, 4.316], [1.0, 5.754, 10.768], [11.227, 5.891, 2.158], [6.35, 11.346, 7.127], [4.898, 10.392, 3.21], [9.409, 4.057, 7.939], [6.307, 8.648, 5.674], [9.768, 4.628, 11.168], [1.004, 3.159, 1.279]]}}, "run_times": ["melt and quench on the learned potential PET-MAD-S 1.6 (with VASP's single points, to correct its pressure), 6 runs (96 to 101 atoms): 3,676 to 7,385 s each on 4 vCPUs (AMD EPYC, Intel Xeon).", "r²SCAN+rVV10 relaxation in VASP, 6 runs (96 to 101 atoms): 611 to 2,107 s each on 16 vCPUs (AMD EPYC, Intel Xeon).", "r²SCAN response to a field in VASP, 4 runs (99 to 101 atoms): 2,845 to 3,979 s each on 16 vCPUs (AMD EPYC).", "r²SCAN+rVV10 force constants in VASP, 4 runs (99 to 101 atoms): 708 to 1,812 s each on 16 vCPUs (AMD EPYC, Intel Xeon).", "r²SCAN+rVV10 elastic constants in VASP, 6 runs (96 to 101 atoms): 1,359 to 4,608 s each on 16 vCPUs (AMD EPYC, Intel Xeon).", "HSE06 levels in VASP, 4 runs (99 to 101 atoms): 327 to 755 s each on 16 vCPUs (AMD EPYC, Intel Xeon).", "r²SCAN optical spectrum in VASP, 4 runs (99 to 101 atoms): 1,370 to 1,647 s each on 16 vCPUs (AMD EPYC)."]}